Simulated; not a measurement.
{"formula": "Sc3CoCu", "space_group": "Fmmm", "property": "magnetic moments under pressure", "method": {"name": "r²SCAN, from cells of slightly less and more volume with the shape and atoms relaxed, at 0 K", "program": "dft", "known_error": "In our tests of r²SCAN on three strongly magnetic metals, the net moment's fall with pressure was within 12% of the measured one in two of them, but three times too small in YFe₂, and in 29 crystals whose d ln m/d ln V was 1 or more, another meta-GGA found no magnetic order in half, and typically differed by a factor of two in the rest."}, "notes": ["The remaining notes are on the crystal's structure and ground state.", "r²SCAN puts the magnetic metals Cr, Fe and Co too low in energy beside many of their compounds, so one that has been made can seem unstable, most of all where that element is among its competing phases."], "caution": "The crystal's structure or ground state is in some doubt; see the notes after the results.", "values": {"log_moment_slope_with_log_volume": null, "hydrostatic_bulk_modulus_GPa": 81.1}, "structure": {"cell": {"a": 5.707, "b": 8.612, "c": 14.579}, "sites": [["Sc", "8i", 0, 0, 0.1952], ["Sc", "16m", 0, 0.1865, 0.3965], ["Co", "8f", 0.25, 0.25, 0.25], ["Cu", "8g", 0.2024, 0, 0]], "relaxed_in": "r²SCAN", "starting_structure": "a calculated one from the Alexandria database"}, "ground_state": {"method": "r²SCAN", "program": "dft", "energy_above_hull_meV_per_atom": 74, "magnetic_order": "antiferromagnetic", "kind_of_order_is_decided_in_this_method": false}, "notes_on_the_results": {"notes": ["With 2% less and more volume (steps of 0.02 in ln V), and the shape and atoms relaxed, in the same magnetic order, the pressure changes by +1.74 and −1.50 GPa, which is a bulk modulus of 81.1 GPa. Each 1% of volume changes a by 0.28%, b by 0.41% and c by 0.31%.", "The moments are lost when squeezed, so no slope is given. From the squeezed cell to the stretched one, the integral of the spin density's size is 0.000, 0.085 and 0.167 μB per atom.", "The remaining notes are on the crystal's structure and ground state.", "The magnetic order is undecided, since the lowest states are too close to rank with confidence. DFT often gives a metal weak moments that the real one lacks, so this one's may not be real."]}, "run_times": {"this_property": ["r²SCAN relaxation in a fixed cell, 10 runs (10 atoms, 480 k-points, spin-polarised): from 48 s (1 step) to 3.9 min (3 steps) on 16 vCPUs, summing to 18 min."]}}